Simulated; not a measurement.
{"formula": "CuMgPtO4", "space_group": "Imma", "property": "magnetic ordering temperature, exchange couplings and magnons", "method": {"name": "r²SCAN+U (U = 3 eV on Cu) fit to collinear orders' energies, with a classical Monte Carlo", "program": "The DFT code and UppASD 6.0.2", "known_error": "Our tests had too few crystals with such spins to give its error."}, "notes": ["These values belong to the calculated collinear order, which may well not be the real one, and another order would have others.", "The couplings are from the energies of collinear orders, with the relaxed crystal held. 15 runs were made, in cells of up to 28 atoms. The k-meshes have 30 to 72 points.", "Without a U, this fit gave KCuF₃ five times its measured temperature, so with spins on Cu its temperatures may be far too high.", "The model leaves out anisotropy, which can hold a collinear order against a small gain.", "The Curie–Weiss temperature is much rougher than an ordering temperature, and can have the wrong sign where couplings compete.", "A coupling's neighbours are the number of such pairs that an atom of its first site has, on average.", "With the same couplings, quantum spins S would have mean-field and Curie–Weiss temperatures (S + 1)/S times as large as these classical ones.", "With a U the couplings and magnons may still be too strong. Classical spins order too low, which can hide that in the temperature.", "The values leave out spin–orbit coupling.", "The remaining notes are on the crystal's structure and ground state.", "In our tests on ten oxides and oxychlorides of divalent Cu, the gap in r²SCAN with a U missed measured ones by 0.4 eV on average, and was from 1.0 too narrow to 0.4 too wide.", "r²SCAN+U can choose the wrong magnetic order, or give one to a crystal that really has none.", "Where Cu is beyond divalent, the gap and the moments can be false: r²SCAN with a U gave both to LaCuO₃, whose films are paramagnetic metals (Wang et al., arXiv:2504.07369, 2025)."], "caution": "Some of these results are doubtful; see the notes after them.", "structure": {"cell": {"a": 5.786, "b": 6.085, "c": 8.923}, "sites": [["Cu", "4c", 0.25, 0.25, 0.25], ["Mg", "4e", 0, 0.25, 0.6569], ["Pt", "4a", 0, 0, 0], ["O", "8h", 0, 0.0302, 0.226], ["O", "8i", 0.2272, 0.25, 0.9779]], "relaxed_in": "r²SCAN+U (U = 3 eV on Cu)", "starting_structure": "a calculated one from the Alexandria database"}, "values": {"neel_temperature_K": null, "mean_field_temperature_K": null, "curie_weiss_temperature_K": 11, "model_keeps_the_order": false, "magnon_bandwidth_meV": null, "mean_spins_with_what_they_induce_μB": {"Cu": 1.0}, "chief_couplings": [{"pair": "Cu–Cu", "distance_Å": 2.89, "neighbours": 2, "spins": "half opposed", "J_meV": 4.69}, {"pair": "Cu–Cu", "distance_Å": 5.4, "neighbours": 4, "spins": "half opposed", "J_meV": -0.02}, {"pair": "Cu–Cu", "distance_Å": 5.79, "neighbours": 2, "spins": "opposed", "J_meV": -2.73}, {"pair": "Cu–Cu", "distance_Å": 6.08, "neighbours": 2, "spins": "opposed", "J_meV": -0.44}, {"pair": "Cu–Cu", "distance_Å": 6.13, "neighbours": 4, "spins": "half opposed", "J_meV": 0.03}, {"pair": "Cu–Cu", "distance_Å": 6.13, "neighbours": 4, "spins": "half opposed", "J_meV": -0.02}, {"pair": "Cu–Cu", "distance_Å": 6.74, "neighbours": 4, "spins": "half opposed", "J_meV": -0.01}]}, "ground_state": {"method": "r²SCAN+U", "program": "dft", "energy_above_hull_meV_per_atom": 30, "magnetic_order": "antiferromagnetic"}, "notes_on_the_results": {"notes": ["They are fitted to E = −Σ J e·e over pairs of unit vectors, so a positive J favours parallel spins. There are 7 couplings, out to 6.7 Å, which take in those of longer bonds. The fit misses the energies by 0.02 meV per spin, where those energies span 11 meV per spin.", "All of one atom's couplings add up to: Cu +6.33 meV. In such a sum each counts as positive where it favours this order. In the model, parallel spins lie 1.7 meV per spin above this order, with the structure held.", "Cooled in UppASD, the model ends in a spiral or canted state, 1.0 meV per spin below this order. That gain is 24.4% of the cooled state's energy. In that state the Cu–Cu pairs at 2.89 Å that are opposed in this order have a mean cosine of +0.45, and the Cu–Cu pairs at 2.89 Å that are parallel in this order have a mean cosine of +0.45.", "In a classical Monte Carlo (UppASD) the cooled state orders at 8.4 K, against 32 K in mean field. Since that state isn't the collinear order that was calculated, neither of its temperatures is given as a value. In one direction its order has next to no stiffness, since its layers or chains are hardly coupled or since couplings cancel, and a lone layer or chain of such spins never quite orders. So the Monte Carlo's figure is only an estimate: the temperature at which the order spreads across the finite sample that was simulated, or across one of its layers. Whether and where the real crystal orders would depend on its anisotropy and on quantum fluctuations, which are left out."]}, "run_times": {"this_property": ["r²SCAN+U single point, 10 runs (28 atoms, spin-polarised): from 9 s (30 k-points) to 24 s (32 k-points) on 16 vCPUs (AMD EPYC), summing to 2.2 min.", "r²SCAN+U single point, 5 runs (spin-polarised): from 11 s (14 atoms, 72 k-points) to 24 s (28 atoms, 36 k-points) on 4 vCPUs (AMD EPYC), summing to 92 s.", "UppASD, classical Heisenberg Monte Carlo temperature scan with the model's ground state (4 spins and 44 couplings per cell, supercells of some thousands of spins): 5.3 min on 16 vCPUs (AMD EPYC).", "Together these used 2.1 vCPU-hours."]}}